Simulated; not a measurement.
{"conductor": "Cu (fcc)", "boundary": "Σ13 (510)[001] symmetric tilt boundary", "disorientation_deg": 22.6, "guest": "P", "series": ["The resistance that guests add to the Σ13 (510)[001] symmetric tilt boundary of Cu (fcc)", "The resistance that P adds to conductors' grain boundaries"], "method": "Landauer transmission at zero bias between two semi-infinite perfect crystals, from plane-wave PAW DFT in our DFT code, in r²SCAN, PBEsol and LAK (the meta-GGA of Lebeda, Aschebrock and Kümmel), all on one structure. The junction's potential comes from a slab of 138 atoms, with about 15 Å or more of each crystal, k-points that span 38 Å or more, a Gaussian smearing of 0.1 eV and no search for lower electronic states. Each crystal's potential comes from a bulk run of its own. The plane waves fade out smoothly around 450 eV in r²SCAN, 360 eV in PBEsol and 570 eV in LAK. The conductance per area, G, is averaged over the electrons' energies at 300 K, with the atoms at rest, and is summed over 791 inequivalent k-points in r²SCAN, which the program refined. With G₁ and G₂ the perfect crystals' ballistic conductances, the specific resistance is 1/G − (1/G₁ + 1/G₂)/2, a formula that takes the arriving electrons' directions to be randomised. 1 fΩ m² is 10⁻¹⁵ Ω m². Those sizes and methods are of the cell with 3.07 guests per nm². The clean boundary has the same cutoffs, in its own repeat.", "structure_found_by": "The clean boundary is flat, ordered and at 0 K. 1,031 trials on interatomic potentials, ranked by the learned potential PET-MAD, proposed its forms. r²SCAN relaxed the best in a periodic bicrystal, whose boundaries are about 12 Å apart, and this is the lowest that ended soundly, or the simplest that ties with it. It was then set between two perfect crystals at r²SCAN's lattice, which were held at the offset of that bicrystal's grains, and r²SCAN relaxed the 18 Å between them again, in a slab with about 7 Å or more of each. At 1.02 guests per nm², a learned potential proposed the guest's sites, r²SCAN relaxed 7 of them, and the lowest sound one was taken. Each denser cell starts from that site in a smaller repeat, with no new search, so it needn't be the lowest form at its coverage, and whether it would form wasn't calculated. Every cell was relaxed as a bicrystal with guests at one of its two boundaries, whose grains could part and slide, and then between perfect crystals as the clean one was. The guests are an ordered array, and not a random one. The dilute guest had no moment over 0.1 μB, so no cell has spin.", "tests": "On 15 ordered grain boundaries in 11 conductors, 25 Å of each crystal in the slab changed the resistance by at most 0.5%. Relaxing a region about 10 Å thicker around each of those boundaries changed its resistance by at most 2%. As a second code, SIESTA with TBtrans repeated 200 of our smaller ordered boundaries in PBEsol, on the same structures and by the same formula. Of those, 95 had a guest, and 183 were drawn at random. It gave no result on 2 more. Our DFT code's whole resistance differed from SIESTA's by a median 1.3%, and by at most 20%. In seven null tests, in which the guest was the host's own atom in a shaken supercell, the resistance came within 1.5% of the clean boundary's, and our margin for a real change is twice that. Without the refined run, what the guests add in the main method moved by a median 0.2% of the clean boundary's resistance, and by at most 3%, in 51 cells of 19 cases. A null test at copper's coherent twin was then 3.6% off, so without that run the margin is 7% at a boundary that reflects under a tenth.", "lab_check": "We found no usable measurement of what a known amount of an impurity adds to a boundary's resistance. On elemental metals' clean boundaries this method missed its lab check, as in earlier studies, since real polycrystals resisted up to several times as much.", "the_dilute_site": {"about": "In r²SCAN, PBEsol and RPBE, on r²SCAN's structures, scaled to each method's lattice, at a fixed length and at 0 K. A negative energy favours the boundary over the guest's lowest site in the bulk. In 20 tests, twice the area moved such an energy by about 0.04 eV on average (3 to 6% of the mean size), and by 0.2 eV at most. The lab check above isn't of these energies.", "sort": "in place of Cu", "distance_from_the_boundary's_plane_A": 1.23, "segregation_energy_eV": {"r²SCAN": -0.81, "PBEsol": -0.74, "RPBE": -0.69}}, "by_coverage": [{"guests_per_nm2": 1.02, "guests'_spacing_along_their_rows_and_between_those_A": [9.1, 10.8], "doubts": ["Some of these results are doubtful; see the notes after them."], "results": {"r²SCAN": {"specific_resistance_fOhm_m2": 0.204, "conductance_per_fOhm_m2": 0.9178, "perfect_crystal's_ballistic_conductance_per_fOhm_m2": 1.13, "percent_of_channels_reflected": 18.7, "program's_estimate_of_the_k_sum's_error_in_the_conductance_percent": 0.6}, "PBEsol": {"specific_resistance_fOhm_m2": 0.199, "conductance_per_fOhm_m2": 0.9245, "perfect_crystal's_ballistic_conductance_per_fOhm_m2": 1.13, "percent_of_channels_reflected": 18.4, "program's_estimate_of_the_k_sum's_error_in_the_conductance_percent": 0.6}, "LAK": {"specific_resistance_fOhm_m2": 0.212, "conductance_per_fOhm_m2": 0.9091, "perfect_crystal's_ballistic_conductance_per_fOhm_m2": 1.13, "percent_of_channels_reflected": 19.2, "program's_estimate_of_the_k_sum's_error_in_the_conductance_percent": 0.6}}, "clean_boundary's_specific_resistance_fOhm_m2": {"r²SCAN": 0.112, "PBEsol": 0.111, "LAK": 0.115}, "added_resistance_fOhm_m2": {"r²SCAN": 0.092, "PBEsol": 0.087, "LAK": 0.096}, "added_as_percent_of_the_clean": {"r²SCAN": 82, "PBEsol": 78, "LAK": 84}, "agreement": "All 3 methods with a value have it raise the resistance, by 78% to 84%.", "in_r²SCAN": {"guest's_neighbours_within_1.25_times_its_shortest_bonds_A": {"Cu": [2.26, 2.31, 2.34, 2.34, 2.36, 2.4, 2.52, 2.52]}, "widening_over_the_clean_boundary_A": -0.02, "grains'_slide_from_the_start_A": 0.02, "largest_change_in_a_distance_under_3.5_A_from_the_start_A": 0.06, "guest's_Bader_charge_e": -0.56}, "notes_on_the_results": {"doubts": ["In r²SCAN and PBEsol and LAK this cell or the clean one lacks the second, refined self-consistent run, so their difference is less sure."]}}, {"guests_per_nm2": 3.07, "guests'_spacing_along_their_rows_and_between_those_A": [3.6, 9.1], "doubts": ["Some of these results are doubtful; see the notes after them."], "results": {"r²SCAN": {"specific_resistance_fOhm_m2": 0.351, "conductance_per_fOhm_m2": 0.8086, "perfect_crystal's_ballistic_conductance_per_fOhm_m2": 1.13, "percent_of_channels_reflected": 28.4, "program's_estimate_of_the_k_sum's_error_in_the_conductance_percent": 0.4}, "PBEsol": {"specific_resistance_fOhm_m2": 0.337, "conductance_per_fOhm_m2": 0.8199, "perfect_crystal's_ballistic_conductance_per_fOhm_m2": 1.13, "percent_of_channels_reflected": 27.6, "program's_estimate_of_the_k_sum's_error_in_the_conductance_percent": 0.4}, "LAK": {"specific_resistance_fOhm_m2": 0.368, "conductance_per_fOhm_m2": 0.7959, "perfect_crystal's_ballistic_conductance_per_fOhm_m2": 1.13, "percent_of_channels_reflected": 29.3, "program's_estimate_of_the_k_sum's_error_in_the_conductance_percent": 0.4}}, "clean_boundary's_specific_resistance_fOhm_m2": {"r²SCAN": 0.112, "PBEsol": 0.111, "LAK": 0.115}, "added_resistance_fOhm_m2": {"r²SCAN": 0.239, "PBEsol": 0.225, "LAK": 0.253}, "added_as_percent_of_the_clean": {"r²SCAN": 213, "PBEsol": 202, "LAK": 219}, "agreement": "All 3 methods with a value have it raise the resistance, by 202% to 219%.", "in_r²SCAN": {"guest's_neighbours_within_1.25_times_its_shortest_bonds_A": {"Cu": [2.27, 2.3, 2.3, 2.34, 2.34, 2.42, 2.51, 2.51]}, "widening_over_the_clean_boundary_A": -0.03, "grains'_slide_from_the_start_A": 0.18, "largest_change_in_a_distance_under_3.5_A_from_the_start_A": 0.26, "guest's_Bader_charge_e": -0.53}, "notes_on_the_results": {"doubts": ["In r²SCAN and PBEsol and LAK this cell or the clean one lacks the second, refined self-consistent run, so their difference is less sure."]}}], "the_boundary": {"about": "In r²SCAN, for the clean boundary in the periodic bicrystal. A bond joins atoms within 3.05 Å. An atom is disturbed if its neighbours lie, as a root mean square, over a tenth of the shortest bond from their places in either grain.", "lattice_constants_A": [3.576, 3.576, 3.576], "energy_J_m2": 0.942, "excess_volume_A3_per_A2": 0.22, "repeat's_area_A2": 32.6, "the_boundary's_plane_is": "a mirror", "disturbed_atoms_per_nm2": 30.7, "net_bonds_missing_per_nm2": 6.1, "shortest_distances_A": {"bicrystal": {"Cu–Cu": 2.31}, "bulk": {"Cu–Cu": 2.53}}}, "structure_at_3.07_guests_per_nm2": {"guest's_place_among_the_atoms_between_counted_from_0": 23, "repeat_in_the_plane_A": [[3.5757, 0.0, 0.0], [0.0, 9.1162, 0.0]], "lower_crystal": {"fills_the_heights_below_A": 2.925, "vectors_A": [[-3.5757, 0.0, 0.0], [0.0, -9.1162, 0.0], [1.7878, -1.7531, 0.3506]], "atoms_A": [["Cu", 2.684, 5.455, 5.905]]}, "atoms_between_A": [["Cu", 2.684, 1.248, 3.096], ["Cu", 0.897, 8.604, 3.454], ["Cu", 2.684, 6.85, 3.818], ["Cu", 0.897, 5.108, 4.161], ["Cu", 2.684, 3.359, 4.49], ["Cu", 0.897, 1.602, 4.841], ["Cu", 2.684, 8.963, 5.198], ["Cu", 0.897, 7.203, 5.574], ["Cu", 2.684, 5.433, 5.938], ["Cu", 0.897, 3.693, 6.255], ["Cu", 2.684, 1.979, 6.586], ["Cu", 0.897, 0.235, 6.936], ["Cu", 2.684, 7.545, 7.297], ["Cu", 0.897, 5.74, 7.682], ["Cu", 2.684, 4.013, 8.078], ["Cu", 0.897, 2.368, 8.399], ["Cu", 2.684, 0.628, 8.657], ["Cu", 0.897, 7.928, 8.948], ["Cu", 2.684, 6.035, 9.446], ["Cu", 0.897, 4.334, 10.057], ["Cu", 2.684, 2.699, 10.299], ["Cu", 0.897, 0.971, 10.393], ["Cu", 2.684, 8.207, 10.583], ["P", 0.897, 6.476, 10.882], ["Cu", 0.897, 8.408, 12.134], ["Cu", 2.684, 1.041, 12.171], ["Cu", 0.897, 2.794, 12.215], ["Cu", 2.684, 4.515, 12.409], ["Cu", 0.897, 6.219, 13.139], ["Cu", 2.684, 8.057, 13.658], ["Cu", 0.897, 0.813, 13.946], ["Cu", 2.684, 2.544, 14.118], ["Cu", 0.897, 4.175, 14.413], ["Cu", 2.684, 5.878, 14.833], ["Cu", 0.897, 7.698, 15.263], ["Cu", 2.684, 0.415, 15.641], ["Cu", 0.897, 2.167, 15.965], ["Cu", 2.684, 3.858, 16.278], ["Cu", 0.897, 5.584, 16.606], ["Cu", 2.684, 7.354, 16.966], ["Cu", 0.897, 0.017, 17.348], ["Cu", 2.684, 1.779, 17.722], ["Cu", 0.897, 3.527, 18.063], ["Cu", 2.684, 5.267, 18.382], ["Cu", 0.897, 7.015, 18.725], ["Cu", 2.684, 8.766, 19.091], ["Cu", 0.897, 1.412, 19.454], ["Cu", 2.684, 3.173, 19.812], ["Cu", 0.897, 4.927, 20.154], ["Cu", 2.684, 6.671, 20.493], ["Cu", 0.897, 8.421, 20.846], ["Cu", 2.684, 1.06, 21.202]], "upper_crystal": {"fills_the_heights_above_A": 21.38, "vectors_A": [[3.5757, 0.0, 0.0], [0.0, 9.1162, 0.0], [-1.7878, 1.7531, 0.3506]], "atoms_A": [["Cu", 0.897, 3.517, 18.049]]}}, "run_times": ["r²SCAN relaxation between two leads, in our DFT code (92 atoms): 11 s on one H200.", "r²SCAN relaxation of a bicrystal and its third vector, in our DFT code (204 atoms): 127 s on 32 vCPUs (AMD EPYC).", "r²SCAN relaxation of a bicrystal and its third vector, in our DFT code (204 atoms): 11 s on one H100.", "r²SCAN relaxation between two leads, in our DFT code, 2 runs (92 to 276 atoms): 261 to 1,054 s each on 32 vCPUs (Intel Xeon).", "r²SCAN transmission in our DFT code, 2 runs (138 to 414 atoms): 135 to 624 s each on one H100.", "PBEsol transmission in our DFT code, 2 runs (138 to 414 atoms): 113 to 554 s each on one H100.", "LAK transmission in our DFT code, 2 runs (138 to 414 atoms): 120 to 1,122 s each on one H100.", "r²SCAN relaxation of a bicrystal and its third vector, in our DFT code, 2 runs (68 atoms): 42 to 232 s each on 16 vCPUs (Intel Xeon 6975P-C, Intel Xeon Platinum 8259CL).", "r²SCAN transmission in our DFT code (138 atoms): 2,314 s on 32 vCPUs (Intel Xeon).", "PBEsol transmission in our DFT code (138 atoms): 1,961 s on 32 vCPUs (AMD EPYC).", "LAK transmission in our DFT code (138 atoms): 1,544 s on 32 vCPUs (AMD EPYC)."]}